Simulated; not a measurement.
{"formula": "Rb3K2ReO6", "space_group": "C2/m", "property": "Bader charges", "method": {"name": "r²SCAN, with Bader's analysis of the density", "program": "our DFT code", "known_error": "In our tests on over 100 crystals, our DFT code's and VASP's mean charges of an element differed by 0.01 e in the median, and by about 0.3 e at most, in perchlorates, where our DFT code's match a calculation with all the electrons."}, "notes": ["A Bader charge is not an oxidation state: in a salt it's usually smaller, and in an alloy it also counts how the atoms share the space.", "Our own script averages the atoms' charges, and gives any maximum of the density on a bond between two like atoms of a non-metal or metalloid to those atoms.", "The values leave out spin–orbit coupling.", "The remaining notes are on the crystal's structure and ground state.", "The gap in r²SCAN is typically 20 to 30% too narrow, by our tests."], "structure": {"cell": {"a": 6.398, "b": 10.981, "c": 6.413, "beta": 109.29}, "sites": [["Rb", "2a", 0, 0, 0], ["Rb", "4g", 0, 0.3282, 0], ["K", "4h", 0, 0.1659, 0.5], ["Re", "2d", 0, 0.5, 0.5], ["O", "4i", 0.3197, 0, 0.6834], ["O", "8j", 0.1822, 0.3777, 0.6801]], "relaxed_in": "r²SCAN", "starting_structure": "a calculated one from the Open Quantum Materials Database"}, "values": {"mean_charges_e": {"Rb": 0.84, "K": 0.84, "Re": 3.07, "O": -1.21}, "mean_basin_volumes_Å3": {"Rb": 24.8, "K": 18.6, "Re": 8.9, "O": 15.3}}, "ground_state": {"method": "r²SCAN", "program": "our DFT code", "energy_above_hull_meV_per_atom": 0, "magnetic_order": "none"}, "run_times": {"this_property": ["Our DFT code, r²SCAN single point with Bader charges (12 atoms, 192 k-points): 36 s on 4 vCPUs (Intel Xeon)."]}}